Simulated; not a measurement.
{"formula": "Li4NbO4", "space_group": "I4/m", "property": "relaxed structure and formation energy", "method": {"name": "r²SCAN", "program": "dft", "known_error": "On oxides and halides in our tests, it missed measured formation enthalpies by 0.07 eV per atom and volumes by 1% on average. Its competing phases and elements may have used any of our builds. Put on one zero, their energies agreed within 0.13 meV per atom in nine of ten, but about one magnetic run in fifty ended in another state."}, "notes": ["A learned potential took the relaxation's first steps, and DFT finished it. No distortion of lower symmetry was looked for, except any that an order of spins or orbitals brings, so the crystal may be unstable against one.", "The hull is built from a list of measured and predicted phases of these elements, in the same method. Most of those were relaxed by a learned potential and then loosely by DFT, which in a few left the potential's cell as it was.", "In our tests the cohesive energies of 22 transition metals missed by 0.4 eV per atom on average, and a compound carries its elements' errors in proportion.", "The states at the Fermi level are averaged over about 0.1 eV.", "The formation energy is relative to bcc Li, bcc Nb and O₂ molecules.", "The relaxed crystal is itself among the listed phases, one from the Materials Project."], "values": {"formation_energy_eV_per_atom": -2.309, "energy_above_hull_meV_per_atom": 106, "cohesive_energy_eV_per_atom": 4.99, "band_gap_eV": 0.0, "states_at_fermi_level_per_eV_per_atom": 0.03, "unenhanced_sommerfeld_coefficient_mJ_per_K2_per_mol_of_atoms": 0.07, "density_g_per_cm3": 3.22, "volume_Å3_per_atom": 10.57, "magnetic_order": "none", "dimensions_of_bonding": 3, "is_polar": false, "nearest_neighbours_Å": {"Li–O": 1.92, "Nb–O": 1.94}, "neighbours": {"Li": "4 O (2 at 1.92, 1 at 1.94 and 1 at 2.05 Å) [LiO₄, with angles of 87, 101, 116 and 120°]", "Nb": "4 O at 1.94 Å, 4 Li at 2.82 Å and 2 Nb at 3.27 Å [NbO₄ square]", "O": "4 Li (2 at 1.92, 1 at 1.94 and 1 at 2.05 Å) and 1 Nb at 1.94 Å"}, "shortest_distances_of_other_pairs_Å": {"Li–Li": 2.52}, "lowest_mixture_of_other_formulas": [{"formula": "Li8Nb2O9", "space_group": "P-1", "share_of_atoms": 0.528, "formation_energy_eV_per_atom": -2.539, "structure_is_from": "the Materials Project"}, {"formula": "Li2O", "space_group": "Fm-3m", "share_of_atoms": 0.25, "formation_energy_eV_per_atom": -1.982, "structure_is_from": "the Materials Project"}, {"formula": "LiNbO2", "space_group": "P6_3/mmc", "share_of_atoms": 0.222, "formation_energy_eV_per_atom": -2.607, "structure_is_from": "the Materials Project"}], "energy_above_that_mixture_meV_per_atom": 106}, "structure": {"cell": {"a": 7.634, "c": 3.266}, "sites": [["Li", "8h", 0.1573, 0.3345, 0], ["Nb", "2a", 0, 0, 0], ["O", "8h", 0.0797, 0.7587, 0]], "relaxed_in": "r²SCAN", "before_relaxation": {"source": "a calculated one from the Alexandria database", "space_group": "I4/m", "cell": {"a": 7.773, "c": 3.301}, "sites": [["Li", "8h", 0.1571, 0.3332, 0], ["Nb", "2a", 0, 0, 0], ["O", "8h", 0.0793, 0.7593, 0]]}}, "notes_on_the_results": {"notes": ["Through its 4 O, Li shares edges with 2 Li and 1 Nb, and corners with 8 Li (Li–O–Li 100 to 177°) and 2 Nb. Through its 4 O, Nb shares edges with 4 Li, and corners with 8 Li.", "Another structure of this formula, one from the Materials Project in space group Cmcm, lies 4 meV per atom below the crystal, which counts as a tie, and its volume is about 2% smaller.", "No lower state came from starting with parallel spins."]}, "run_times": {"relaxation_and_ground_state": ["The learned potential PET-MAD, first guess at the structure, which DFT may not use (9 atoms): 20 s on 4 vCPUs (AMD EPYC).", "r²SCAN single point, 5 runs (9 atoms): from 5 s (375 k-points, spin-polarised, light settings) to 10 s (1,029 k-points) on 4 vCPUs (AMD EPYC), summing to 38 s.", "r²SCAN relaxation (9 atoms, 375 k-points, 6 steps): 6 s on 16 vCPUs (AMD EPYC).", "r²SCAN single point with band energies (9 atoms, 648 k-points, bands at 317 k-points): 6 s on 16 vCPUs (AMD EPYC).", "Together these used 7.1 vCPU-minutes."]}}